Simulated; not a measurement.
{"formula": "Ba2In3GaAl4", "space_group": "P-4m2", "property": "electric field gradients and quadrupole couplings", "method": {"name": "r²SCAN", "program": "dft", "known_error": "In our tests on 74 crystals, 83 quadrupole couplings of various elements lay typically 10% from the measured ones, and within 25% four times in five, though small ones can be far off."}, "notes": ["The gradients are for atoms at rest. Vzz is the tensor's principal value of largest size. A coupling is the size of eQVzz/h, for the isotope's tabulated quadrupole moment Q (Stone, IAEA, INDC(NDS)-0833, 2021). A site's number counts its element's sites in the structure's order.", "Spin–orbit coupling is left out, which can move the gradients at and beside In. In our tests it moved some heavy elements' by next to nothing, and Bi's in Bi₂Se₃ by over half."], "caution": "Some of these results are doubtful; see the notes after them.", "structure": {"cell": {"a": 4.736, "c": 11.507}, "sites": [["Ba", "2g", 0, 0.5, 0.2456], ["In", "1a", 0, 0, 0], ["In", "2g", 0, 0.5, 0.6349], ["Ga", "1b", 0.5, 0.5, 0], ["Al", "1c", 0.5, 0.5, 0.5], ["Al", "1d", 0, 0, 0.5], ["Al", "2g", 0, 0.5, 0.8747]], "relaxed_in": "r²SCAN", "starting_structure": "a calculated one from the Alexandria database"}, "values": {"sites": {"Ba": {"Vzz_1e21_V_per_m2": 3.06, "asymmetry": 0.11, "isotope": "137Ba", "quadrupole_coupling_size_MHz": 17.5, "highest_NQR_line_MHz": 8.76}, "In1": {"Vzz_1e21_V_per_m2": -11.1, "asymmetry": 0.0, "isotope": "115In", "quadrupole_coupling_size_MHz": 208, "highest_NQR_line_MHz": 34.7}, "In2": {"Vzz_1e21_V_per_m2": -3.17, "asymmetry": 0.01, "isotope": "115In", "quadrupole_coupling_size_MHz": 59.2, "highest_NQR_line_MHz": 9.87}, "Ga": {"Vzz_1e21_V_per_m2": -7.21, "asymmetry": 0.0, "isotope": "69Ga", "quadrupole_coupling_size_MHz": 29.8, "highest_NQR_line_MHz": 14.9}, "Al1": {"Vzz_1e21_V_per_m2": -1.92, "asymmetry": 0.0, "Vzz_axis": "along c", "isotope": "27Al", "quadrupole_coupling_size_MHz": 6.8, "highest_NQR_line_MHz": 2.04}, "Al2": {"Vzz_1e21_V_per_m2": -1.98, "asymmetry": 0.0, "Vzz_axis": "along c", "isotope": "27Al", "quadrupole_coupling_size_MHz": 7.01, "highest_NQR_line_MHz": 2.1}, "Al3": {"Vzz_1e21_V_per_m2": 0.69, "asymmetry": 0.1, "Vzz_axis": "at right angles to c", "isotope": "27Al", "quadrupole_coupling_size_MHz": 2.45, "highest_NQR_line_MHz": 0.734}}}, "ground_state": {"method": "r²SCAN", "program": "dft", "energy_above_hull_meV_per_atom": 37, "magnetic_order": "none"}, "notes_on_the_results": {"notes": ["By Löwdin's projections, Al1's p orbital along the axis of Vzz holds 0.74 electrons, and the two across it 0.62 each on average; Al2's p orbital along the axis of Vzz holds 0.75 electrons, and the two across it 0.61 each on average; Al3's p orbital along the axis of Vzz holds 0.68 electrons, and the two across it 0.72 each on average. These counts move charge from anions to cations, so they compare only between sites with like neighbours, and to about 0.03 electron. In our tests an imbalance of under 0.2 electron followed the gradient poorly.", "At Ba, In1, In2 and Ga, a coarser mesh of k-points may change the gradient by up to a quarter, or by 0.04 × 10²¹ V/m² where it is small."]}, "run_times": {"this_property": ["r²SCAN single point with electric field gradients, 2 runs (10 atoms): 12 s (726 k-points) and 19 s (1,440 k-points) on 16 vCPUs (AMD EPYC).", "r²SCAN single point (10 atoms, 384 k-points): 26 s on 4 vCPUs (AMD EPYC).", "Together these used 10 vCPU-minutes."]}}